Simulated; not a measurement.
{"fragment": "SiH3SiH2", "formula": "Si2H5", "covered_by": "PF3*, 5 in the cell, or 3.7 a nm²", "face": "Mo₃Si(110)", "about": "Part of a network of reactions for the thermal atomic layer deposition of Mo3Si on itself. The slab was cut from the crystal at rev-vdW-DF2's lattice (a = 4.891 Å), and is 6.7 Å thick, with its lowest 44% of atoms held and Si outermost. In rev-vdW-DF2 it had the lowest surface energy of 15 endings of 5 low-index faces that aren't polar, each in its smallest cell, at chemical potentials midway between those of the film's equilibria with its two neighbouring solids. In rev-vdW-DF2's tests of this slab with Cl, CO and an adatom, a finer k-mesh than the energies' moved an energy of adsorption by up to 0.008 eV (0.5%), a wider cell (where the site was the same) by 0.005 eV (0.3%), and more held layers by 0.05 eV (3.1%), where the percentages are of those energies' mean size.", "method": "Plane-wave PAW DFT in our DFT code. rev-vdW-DF2 made the structures and vibrations, from starts that learned potentials proposed, and r²SCAN+rVV10, optB88-vdW and RPBE are single points on those structures. optB88-vdW is close kin to rev-vdW-DF2, so their agreement shows little. RPBE has no dispersion, so it binds large fragments too weakly, to the slab and to each other. A star marks what is adsorbed. Energies are electronic, with no zero-point energy unless they say so. PET-MAD ran with D3 dispersion. The slab is Mo48Si24, with its lowest 32 atoms held, in a cell of 1.35 nm² by 22.5 Å, with a dipole correction. Its k-mesh is 2×2 shifted for structures and 3×3 shifted for energies, which are extrapolated from a Gaussian smearing of 0.2 eV. Each energy had a search for lower electronic states. rev-vdW-DF2's also tested for a magnet, and the other methods have spin only where it found one. In a bond or a structure the slab's atoms are marked (s) and the layer's (l), and z is from the slab's highest atom under the layer alone. Atoms count as bonded within 1.22 times the sum of their covalent radii plus 0.1 Å, and hollows of different stacking aren't told apart. Wavenumbers are with the slab held still, so by the reduced mass the stretch of a bond to one of its atoms is too low, by up to about half where that atom is much the lighter. The layer is held still too, so the stretch of a heavy atom's bond to one of its light atoms can be several times too low. The layer's copies are spectators, and whatever the equation names is added to them. Every structure has that same count, which stay whole on the slab but are arranged anew, and its energy is taken against the layer alone, as its own search arranged it, which needn't be the lowest way. What is added can squeeze the spectators into the rest of a small cell, which can cost more than on a wide face at this coverage. Only a metal atom that is added, bare or in a complex, may bond to spectators, and not if one of its ligands is their like. Any other bond to one counts as another species, and so as another step. Whether such a layer would form, or last at a process's temperature, isn't tested here.", "the_layer_alone_in_rev-vdW-DF2": {"copies_by_their_bonds": {"P to 1 Mo": 5}}, "known_errors": ["Against 9 binding energies of H, O and small molecules on Ru, Rh and Ir, derived from measurements, the mean absolute error was 0.33 eV (29% of the mean size) in rev-vdW-DF2, 0.49 (43%) in r²SCAN+rVV10, 0.33 (29%) in optB88-vdW and 0.29 (25%) in RPBE. In rev-vdW-DF2, all of them were too strong. RPBE's error is mostly that of NH₃ and two alkanes, which it binds too weakly or not at all. In rev-vdW-DF2, 7 differences between them of over 0.2 eV (0.61 on average) were 25% off, and 100% had the right sign. So rev-vdW-DF2 missed our pass mark (0.2 eV and 25%, with differences under 50% off and 85% right in sign). Trends between faces are barely tested. No measured case had a halogen, a precursor or a large ligand, or was on Mo or a compound.", "That check is of clean faces. Among spectators only two values were checked, water's binding among O on Ru and CO's barrier to burning among O on Rh (with 0.44 of a layer, against the measured 0.5), and the mean absolute error was 0.18 eV (20% of the mean size) in rev-vdW-DF2, 0.33 (37%) in r²SCAN+rVV10, 0.18 (21%) in optB88-vdW and 0.27 (30%) in RPBE. These are too few for a pass.", "A lower arrangement may exist. A fragment that is no step's reactant has seldom had such a start.", "Of 161 random states and tops on covered faces, a search twice as long from another seed found one lower by over 0.1 eV for 29 (18%), by 1.12 eV at most, and only a higher one for 25. It found one for 1 of the 2 that had none.", "In 14 random cases with no spin in the narrower cells, VASP's r²SCAN+rVV10 gave the saddles' heights over their two ends within 0.008 eV of this program's on average (1.0% of their mean size), and 0.04 eV at worst."], "search": "The learned potential PET-MAD relaxed 64 starts, and then 32 changes to the lowest. Some were set aside, as a spectator broke up (8 starts); it broke up (7 starts); a spectator rose out of contact with the slab (5 starts). Another learned potential relaxed the lowest again. DFT relaxed 4 of the proposed structures.", "reaction": "2 SiH4(g) → SiH3SiH2* + 1.5 H2(g)", "its_energy_eV": {"covered": {"rev-vdW-DF2": -1.2, "r²SCAN+rVV10": -1.36, "optB88-vdW": -0.96, "RPBE": 0.15, "range": "1.51 eV, 165% of their mean size (0.40 eV without RPBE)", "signs": "differ, but only by RPBE's"}, "clean": {"rev-vdW-DF2": -1.93, "r²SCAN+rVV10": -2.07, "optB88-vdW": -1.66, "RPBE": -1.08}}, "rise_from_the_clean_face_eV": {"rev-vdW-DF2": 0.73, "r²SCAN+rVV10": 0.72, "optB88-vdW": 0.69, "RPBE": 1.22, "range": "0.53 eV, 63% of their mean size (0.04 eV without RPBE)", "signs": "agree"}, "in_rev-vdW-DF2": {"bonded": "Si to 2 Mo and 1 Si; H to 1 Mo (×2); Si to 2 Mo and 2 Si", "bonded_on_the_clean_face": "Si to 2 Mo and 1 Si; H to 1 Mo (×2); Si to 2 Mo and 2 Si", "bonds_to_the_slab_Å": {"Si1–Si(s)": [2.33], "Si1–Mo(s)": [2.5, 2.61], "H2–Mo(s)": [1.84], "Si4–Mo(s)": [2.62, 2.65], "Si4–Si(s)": [2.73, 2.79], "H7–Mo(s)": [1.83]}, "own_bonds_Å": {"Si1–H2": 1.68, "Si1–H3": 1.49, "Si1–Si4": 2.61, "Si4–H5": 1.52, "Si4–H6": 1.5, "Si4–H7": 1.69}, "bader_charge_e": -0.26, "bader_charges_e": {"Si1": 1.01, "H2": -0.53, "H3": -0.58, "Si4": 1.59, "H5": -0.63, "H6": -0.61, "H7": -0.52}, "work_function_eV": {"the_layer_alone": 5.36, "with_it": 5.1}, "wavenumbers_cm-1": "149 167 198 263 299 337 452 484 528 573 633 669 715 923 1205 1236 1483 1492 1976 2130 2155", "to_the_nearest_spectators_Å": ["Si1–F(l) 3.07", "Si4–F(l) 3.31", "Si1–F(l) 3.57"], "structure_Å": "Si1 0.00 0.00 1.53; H2 -0.02 1.67 1.44; H3 -0.22 -0.08 3.00; Si4 2.36 -1.11 1.71; H5 2.32 0.18 2.51; H6 2.31 -2.16 2.77; H7 4.01 -1.19 1.41; Mo(s) 0.85 -1.29 -0.43; Mo(s) 0.01 1.75 -0.40; Si(s) -1.68 -0.50 0.01; Mo(s) 3.94 -1.05 -0.42; Si(s) 2.40 -3.30 -0.02; Si(s) 2.40 0.95 -0.09; F(l) -2.35 1.34 2.97; F(l) 4.37 -3.39 3.00; F(l) -2.49 -2.44 2.29"}, "run_times": ["a search for a fragment's layers with the learned potential PET-MAD (120 atoms): 2,661 s on 16 vCPUs (AMD EPYC).", "anneals by molecular dynamics, and relaxations with a learned potential, and not DFT (92 atoms): 115 s on one shared H100.", "relaxations with a learned potential, and not DFT, 2 runs (92 to 99 atoms): 2 s each on one shared H100.", "rev-vdW-DF2 relaxation of a slab in our DFT code, 9 runs (92 to 99 atoms): 95 to 267 s each on 16 vCPUs (AMD EPYC, Intel Xeon).", "rev-vdW-DF2 single point on a slab in our DFT code, with a search for lower electronic states, 4 runs (92 to 99 atoms): 21 to 917 s each on 16 vCPUs (AMD EPYC, Intel Xeon).", "a search for a fragment's poses with the learned potential PET-MAD (79 atoms): 148 s on 16 vCPUs (AMD EPYC).", "a search for a fragment's poses among spectators with the learned potential PET-MAD (99 atoms): 385 s on 16 vCPUs (AMD EPYC).", "r²SCAN+rVV10 single point on a slab in our DFT code, with a search for lower electronic states, 2 runs (92 to 99 atoms): 239 to 460 s each on 16 vCPUs (AMD EPYC, Intel Xeon).", "optB88-vdW single point on a slab in our DFT code, with a search for lower electronic states, 2 runs (92 to 99 atoms): 56 to 75 s each on 16 vCPUs (AMD EPYC).", "RPBE single point on a slab in our DFT code, with a search for lower electronic states, 2 runs (92 to 99 atoms): 62 to 72 s each on 16 vCPUs (AMD EPYC).", "rev-vdW-DF2 force constants of an adsorbate by finite differences in our DFT code, 2 runs (99 atoms): 395 to 568 s each on 16 vCPUs (AMD EPYC, Intel Xeon)."]}